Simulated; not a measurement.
{"formula": "BaIrSbO6", "space_group": "P312", "property": "altermagnetism and spin splitting", "method": {"name": "r²SCAN", "program": "dft", "known_error": "Its classing of a given order agreed with a second analysis for all 137 antiferromagnets in our tests, so it is as sure as the calculated order and structure."}, "notes": ["The values leave out spin–orbit coupling.", "The remaining notes are on the crystal's structure and ground state.", "The ground state's two gaps alone don't show whether spin–orbit coupling has inverted the bands.", "With spin–orbit coupling a gap in r²SCAN is usually too narrow, unless the bands are inverted, so it needn't be nearer the real one than the gap without.", "The magnetic orders were compared without spin–orbit coupling, which is strong on Ir, and can change which is lowest.", "r²SCAN can choose the wrong magnetic order, or give one to a crystal that really has none."], "caution": "The crystal's structure or ground state is in some doubt; see the notes after the results.", "values": {"is_altermagnet": false, "largest_spin_moment_within_a_sphere_μB": 0.85}, "structure": {"cell": {"a": 5.304, "c": 5.761}, "sites": [["Ba", "1a", 0, 0, 0], ["Ir", "1d", "1/3", "2/3", 0.5], ["Sb", "1f", "2/3", "1/3", 0.5], ["O", "6l", 0.0047, 0.3886, 0.3073]], "relaxed_in": "r²SCAN", "starting_structure": "a calculated one from the Alexandria database"}, "ground_state": {"method": "r²SCAN", "program": "dft", "energy_above_hull_meV_per_atom": 39, "magnetic_order": "antiferromagnetic"}, "notes_on_the_results": {"notes": ["In the calculated order, spins are parallel out to 5.30 Å, and opposed in all of the Ir–Ir pairs at 5.76 Å and in all at 7.83 Å. The real crystal's pattern can be another.", "It isn't an altermagnet, since a translation takes one spin's atoms to the other's, which makes the two spins' bands the same at every k-point. None of the orders that were searched is one.", "The remaining notes are on the crystal's structure and ground state.", "Without a U, the gap in r²SCAN of a compound with moments on an open d shell can be several times too narrow.", "By the formula's charges, its Ir has four 5d electrons, and in an octahedron spin–orbit coupling usually leaves such an ion with no moment (J = 0). So the real crystal may well have no moments on Ir, and no order of them. In our tests K₂OsBr₆ and Ba₂YIrO₆ kept their moments even with the coupling, though both are really non-magnetic (Warzanowski et al., doi:10.1103/PhysRevB.108.125120, 2023; and Hammerath et al., arXiv:1707.06027, 2017)."]}}